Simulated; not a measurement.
{"formula": "AgUSe3", "space_group": "R-3", "property": "magnetic ground state among collinear orders", "method": {"name": "r²SCAN+rVV10", "program": "dft", "known_error": "On compounds of Ce, Yb and the actinides in our tests, it told rightly whether a magnet has a net moment or is an antiferromagnet in 29 of 41, and gave moments to 30 of 43 that have no magnetic order. Its competing phases and elements may have used any of our builds. Put on one zero, their energies agreed within 0.13 meV per atom in nine of ten, but about one magnetic run in fifty ended in another state."}, "notes": ["The moments are spins alone, and a site's is that within a sphere whose radius is about 0.4 of its atom's shortest bond.", "The values with spin–orbit coupling rest on a further run, with no atom moved and the spins started along c. All the others leave it out. A small change in an actinide's spin doesn't show that the coupling matters little.", "A partly filled 5f shell has several states in r²SCAN, and a calculation can end in one that is up to 0.1 eV per atom above the lowest, with another gap and another ranking of the magnetic orders.", "The moments on uranium are the spins alone, without the orbital moment, which opposes the spin and is usually as large or larger. The real moments on uranium, and their order, may be quite different, or they may vanish.", "r²SCAN puts the filled 5f levels of uranium too high and the empty ones too low, so the real gap may be much wider than r²SCAN's.", "With spin–orbit coupling a gap in r²SCAN+rVV10 is usually too narrow, so it needn't be nearer the real one than the gap without."], "caution": "Some of these results are doubtful; see the notes after them.", "values": {"magnetic_order": "antiferromagnetic", "kind_of_order_is_decided_in_this_method": false, "net_moment_μB_per_formula_unit": 0.0, "site_moments_μB": {"U": [1.4, -1.4]}, "with_spin_orbit": {"sizes_of_spin_moments_μB": {"U": 1.25}}, "without_it_on_the_same_k_points": {"sizes_of_spin_moments_μB": {"U": 1.4}}, "list_of_orders": [{"order": "the ground state's order (spins opposed in all of the U–U pairs at 4.06 Å, all at 6.05 Å and all at 7.49 Å)", "energy_meV_per_magnetic_atom": -269}, {"order": "spins opposed in all of the U–U pairs at 4.06 Å, none at 6.05 Å and none at 7.49 Å", "energy_meV_per_magnetic_atom": -267}, {"order": "spins opposed in 2/3 of the U–U pairs at 4.06 Å, none at 6.05 Å and 2/3 at 7.49 Å", "energy_meV_per_magnetic_atom": -263}, {"order": "spins opposed in 2/3 of the U–U pairs at 4.06 Å, all at 6.05 Å and 2/3 at 7.49 Å", "energy_meV_per_magnetic_atom": -262}, {"order": "parallel spins", "energy_meV_per_magnetic_atom": 0}]}, "structure": {"cell": {"a": 7.032, "c": 18.502}, "sites": [["Ag", "6c", 0, 0, 0.1505], ["U", "6c", 0, 0, 0.3367], ["Se", "18f", 0.0085, 0.3549, 0.9172]], "relaxed_in": "r²SCAN+rVV10", "starting_structure": "a calculated one from the Alexandria database"}, "ground_state": {"method": "r²SCAN+rVV10", "program": "dft", "energy_above_hull_meV_per_atom": 59}, "notes_on_the_results": {"notes": ["By their coarse meshes of k-points, the list's energies can be several meV off.", "The magnetic order is undecided, since the states that were compared may fill their orbitals differently. The values are for the one that ends lowest. Spins are opposed in all of the U–U pairs at 4.06 Å. The spins form alternating (101) layers, 1.9 to 3.9 Å apart.", "This is the lowest state, but for one that is told of below, found from 11 collinear starts. The list's distances and energies, per U, are from rougher runs with fewer k-points, on the structure relaxed from parallel spins. With the two compared states relaxed and with the full k-points, this state lies 24 meV per U below parallel spins. The list leaves out further states, from −262 up. In the list, the state at 0 is a metal.", "Started afresh as the opposed orders were, parallel spins lie at −245 meV per U too, with another filling of the orbitals. So the differences from parallel spins in the list aren't couplings of the spins, and the order is in doubt.", "An earlier run with moments ended about 44 meV per atom below the ground state that is given, in a state of the electrons that the final runs didn't find again. So the crystal's energy is probably too high by about that, and the differences between its magnetic orders are in doubt."]}}